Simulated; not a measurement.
{"formula": "AuTeI", "space_group": "P2_1/c", "property": "an insulator's optical gap, which is its quasiparticle gap less the exciton's binding", "method": {"name": "G₀W₀ with the Wannier–Mott model, starting from the crystal as relaxed in r²SCAN+rVV10", "program": "dft", "as_run": ["Optical gap by G₀W₀, with the Wannier–Mott model in place of the Bethe–Salpeter equation, in the DFT code, from r²SCAN's states on its structure from r²SCAN+rVV10. Spin–orbit coupling, phonons and the ions' screening are left out."], "by_quantity": ["optical gap: G₀W₀ and the Wannier–Mott model, for the lowest exciton, which may be dark or indirect; with the binding by the Wannier–Mott model"], "in_general": "The lowest singlet exciton's binding energy is taken off G₀W₀'s gap from r²SCAN, which copper can make 1 eV too low. Spin–orbit coupling, phonons and the ions' screening are left out. The result missed 45 measured optical gaps above 3 eV by 0.4 eV on average, against HSE06's 0.8. It was 0.3 eV too high in d⁰ and f⁰ oxides under 5 eV, probably partly because our basis is incomplete, and averaged 0.3 too low above 5 eV. The DFT code calculates the quasiparticle levels and solves the equation. Our own scripts extrapolate both in k-points and basis, subtract the binding from the gap, and use the Wannier–Mott formula for an exciton that is too wide.", "caveats": ["No parameter was fitted to measurement, but r²SCAN is G₀W₀'s usual start here because it came nearest to measured gaps in tests, which may have included this crystal."]}, "notes": ["Optical gap by G₀W₀, with the Wannier–Mott model in place of the Bethe–Salpeter equation, in the DFT code, from r²SCAN's states on its structure from r²SCAN+rVV10. Spin–orbit coupling, phonons and the ions' screening are left out."], "caution": "Some of these results are doubtful; see the notes after them.", "values": {"optical_gap_by_G₀W₀_and_the_Wannier–Mott_model_in_eV": "1.48 (with the binding by the Wannier–Mott model)", "energy_of_the_lowest_direct_exciton_by_G₀W₀_and_the_Wannier–Mott_model_in_eV": 1.53, "excess_of_the_least_direct_gap_over_the_band_gap_by_G₀W₀_before_the_exciton_in_eV": 0.05, "binding_energy_of_the_exciton_that_the_optical_gap_counts_in_eV": "0.05 (by the Wannier–Mott model)", "band_gap_by_G₀W₀_before_the_exciton_in_eV": 1.53, "is_found_to_have_a_dark_or_weak_lowest_exciton_with_no_bright_line_within_0.4_eV_(counted_as_no_if_its_brightness_isn't_calculated)": false}, "structure": {"cell": {"a": 7.282, "b": 7.672, "c": 7.309, "beta": 105.5}, "sites": [["Au", "4e", 0.0312, 0.1372, 0.2663], ["Te", "4e", 0.1764, 0.634, 0.9862], ["I", "4e", 0.3214, 0.0899, 0.1063]], "relaxed_in": "r²SCAN+rVV10", "starting_structure": "a measured one from the Crystallography Open Database"}, "notes_on_the_results": {"notes": ["Band gap by G₀W₀: 1.53 eV, indirect, from a point near k = (0.17, 0, 0.17) to a point near k = (0, 0.4, 0). The least direct gap is 1.58 eV, at a point near k = (0.03, 0.39, 0.08). Other k-points, in another valley or along a flat band, lie so near an edge in energy that whether the gap is direct is too close to tell. Taken at face value, the valence band is 0.03 eV lower at the zone-boundary point k = (0.5, 0, 0) than at a point near k = (0.17, 0, 0.17), and the conduction band is 0.03 eV higher at a point near k = (0.5, 0.04, −0.33) than at a point near k = (0, 0.4, 0). Here k is in the reciprocal axes of the conventional cell.", "The exciton is too wide for the equation's k-meshes, so its binding there isn't settled. The Wannier–Mott model stands in, with r²SCAN's masses and an electronic permittivity of 11.63 by perturbation theory. It gives a binding energy of 0.05 eV. The exciton's brightness isn't calculated.", "Optical gap: 1.48 eV, with a numerical error of about 0.06 eV. The binding energy is taken off the band gap, which lies a little under the least direct one."], "on_the_method": {"caveats": ["The exciton is too wide for the equation's k-meshes, so its binding there isn't settled. The Wannier–Mott model stands in, with r²SCAN's masses and an electronic permittivity of 11.63 by perturbation theory. It gives a binding energy of 0.05 eV."], "uncertainty_of_the_calculation": {"optical gap": "0.06 eV"}}}, "run_times": {"this_calculation": ["G₀W₀@r²SCAN quasiparticle energies with their ground state, 3 runs (12 atoms): from 25 s (2×2×2 k-mesh, 997 bands, 100 eV screening cutoff) to 3.3 min (2 k-points, 3,850 bands, 260 eV screening cutoff) on 16 vCPUs (Intel Xeon), summing to 4.3 min.", "G₀W₀@r²SCAN quasiparticle energies with their ground state, 3 runs (12 atoms, 2 k-points): from 20 s (997 bands, 100 eV screening cutoff) to 86 s (1,998 bands, 165 eV screening cutoff) on 4 vCPUs (AMD EPYC), summing to 2.5 min.", "r²SCAN+rVV10 single point with band energies (12 atoms, 30 k-points, bands at 2 k-points): 41 s on 4 vCPUs (Intel Xeon).", "r²SCAN single point (12 atoms, 30 k-points): 7 s on 4 vCPUs (AMD EPYC).", "r²SCAN single point (12 atoms, 5×5×5 k-mesh): 15 s on 16 vCPUs (Intel Xeon).", "r²SCAN single point with band energies, 6 runs (12 atoms): from 7 s (5×5×5 k-mesh, bands at 14 k-points) to 17 s (30 k-points, bands at 79 k-points) on 16 vCPUs, summing to 81 s.", "r²SCAN single point with band energies (12 atoms, 30 k-points, bands at 4 k-points): 37 s on 4 vCPUs (Intel Xeon).", "r²SCAN DFPT permittivity and Born charges with their ground state (12 atoms, 126 k-points, 960-point k-mesh for the field's response in a reduced basis): 26 min on 32 vCPUs (Intel Xeon).", "BSE@r²SCAN singlet and triplet excitons with their ground state and RPA screening, 3 runs (12 atoms, 8 valence and 4 conduction bands, 316 empty bands in the screening, 50 eV screening cutoff): from 74 s (3×3×3 k-mesh) to 21 min (4×4×4 k-mesh) on 16 vCPUs, summing to 23 min.", "r²SCAN+SOC single point with band energies (12 atoms, 30 k-points, with a search for the band edges over many further k-points): 22 s on 16 vCPUs (Intel Xeon).", "Together these used 22 vCPU-hours."]}}